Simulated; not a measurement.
{"formula": "Hf2FePdBi2", "space_group": "I-42d", "property": "Mössbauer parameters", "of": {"nucleus": "57Fe"}, "method": {"name": "r²SCAN", "program": "dft", "known_error": "In our tests its isomer shifts missed 37 measured ones by 0.07 mm/s on average, and its splittings were typically a quarter off, but far more in FeSi, FeP and FeSe and where d orbitals are nearly degenerate."}, "notes": ["The parameters are for atoms at rest. Velocities are for the γ ray of 14.41 keV. The splitting has the sign of eQVzz, for the excited level's tabulated quadrupole moment Q of +160 mb (Stone, IAEA, INDC(NDS)-0833, 2021).", "The isomer shift is against α-iron, at room temperature, from the density at the nucleus by a straight line that is fitted to the measured shifts of 37 sites.", "Spin–orbit coupling is left out, which can move the gradients at and beside Hf and Bi. In our tests it moved some heavy elements' by next to nothing, and Bi's in Bi₂Se₃ by over half.", "The remaining notes are on the crystal's structure and ground state.", "r²SCAN puts the magnetic metals Cr, Fe and Co too low in energy beside many of their compounds, so one that has been made can seem unstable, most of all where that element is among its competing phases."], "caution": "The crystal's structure or ground state is in some doubt; see the notes after the results.", "values": {"sites": {"Fe": {"isomer_shift_mm_per_s": 0.23, "quadrupole_splitting_mm_per_s": 0.06, "Vzz_1e21_V_per_m2": 0.37, "asymmetry": 0, "Vzz_axis": "along c"}}}, "structure": {"cell": {"a": 6.327, "c": 12.523}, "sites": [["Hf", "8d", 0.2377, 0.25, 0.125], ["Fe", "4a", 0, 0, 0], ["Pd", "4b", 0, 0, 0.5], ["Bi", "8d", 0.7638, 0.25, 0.125]], "relaxed_in": "r²SCAN", "starting_structure": "a calculated one from the Open Quantum Materials Database"}, "ground_state": {"method": "r²SCAN", "program": "dft", "energy_above_hull_meV_per_atom": 69, "magnetic_order": "none"}, "notes_on_the_results": {"notes": ["By Löwdin's projections, Fe's d orbitals hold 7.17 electrons, and dxy + dx²−y² − (dxz + dyz)/2 − dz² is +0.02, with z along the axis of Vzz. These counts move charge from anions to cations, so they compare only between sites with like neighbours, and to about 0.03 electron. A positive imbalance makes Vzz more positive, but uneven p orbitals, which aren't counted, often outweigh it.", "The remaining notes are on the crystal's structure and ground state.", "Spin–orbit coupling narrows the gap in r²SCAN little, if at all. In our tests on such compounds of Pb, Bi or Po, that gap was typically 20 to 30% narrower than HSE06's, which may itself be too wide."]}, "run_times": {"this_property": ["r²SCAN single point with electric field gradients (12 atoms, 147 k-points): 23 s on 4 vCPUs (AMD EPYC).", "r²SCAN single point (12 atoms, 147 k-points): 32 s on 4 vCPUs (AMD EPYC).", "Together these used 3.7 vCPU-minutes."]}}